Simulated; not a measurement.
{"material": "amorphous Al₇₁Si₂₉ oxynitride with 43% N", "family": "silicate glasses and oxynitrides", "design": {"base": "Al", "second": "Si", "second_percent": 29, "third": null, "third_percent": 0, "fourth": null, "fourth_percent": 0, "nitrogen": 43}, "nominal_atomic_percent": {"Al": 30.16, "N": 24.73, "O": 32.78, "Si": 12.32}, "method": "One cell of this glass, which learned potentials quenched from the melt and DFT then relaxed. One cell's values scatter about the glass's. Springs kept the hot anions from pairing. So fast a quench leaves more disorder than a real glass has, and the composition may really crystallise or unmix. VASP then calculated the cells in r²SCAN+rVV10 at one k-point, without spin. A cell counts as relaxed if no force is over 0.15 eV/Å. A learned potential proposes how the ions follow a strain or a field, and directions in which it slides are pinned. That can leave one cell's modulus a fifth too high. The moduli are Voigt's averages, an upper bound. Neighbours are counted within 1.32 times the cation's usual distance to its three nearest anions, and their means are over the cations. The mean bond length averages each kind of bond's median. The formation energy is from the elements' crystals and molecules, whose runs had their own cutoff and k-meshes, with no correction. The electrons' responses are plain r²SCAN's. The spectrum is of independent electrons on a finer mesh, with the empty bands raised by HSE06's shift. Tauc's line is fitted where α is 30,000 to 200,000 per cm, and no gap is given where it ends well below the cells' lowest transitions. The index is at 633 nm, from ε∞ in a finite field, with that spectrum's dispersion.", "check_against_measurements": {"summary": "Against measurements on dense films and bulk glasses of oxides and oxynitrides, this method's mean error, and its root-mean-square error in a change, were: density 1% low and 5% (45 cases); Young's modulus 18% low and 21% (29 cases); index 1% high and 3% (34 cases); dielectric constant κ 3% low and 37% (76 cases); Tauc gap 13% low and 23% (31 cases, and 1 with no value). Over amorphous materials of all sorts, they were 1% high and 2% for 50 bond lengths, and 1% high and 13% for 53 coordination numbers. No formation energy or thermal conductivity was compared.", "properties": {"density": {"bar": "met", "least_change_taken_as_resolved": "12%"}, "Young's modulus": {"bar": "missed, with an error in a change of 21% (23% among films), against a bar of 11% and 64% for predicting no change", "least_change_taken_as_resolved": "26%"}, "refractive index": {"bar": "missed, with an error in a change of 4.1% among films, against a bar of 3.5% and 19% for predicting no change", "least_change_taken_as_resolved": "7%"}, "dielectric constant κ": {"bar": "missed, with an error in a change of 37% (45% among films), against a bar of 15% and 90% for predicting no change", "least_change_taken_as_resolved": "57%"}, "Tauc gap": {"bar": "missed, with an error in a change of 23%, against a bar of 9% and 39% for predicting no change", "least_change_taken_as_resolved": "26%"}, "mean bond length": {"bar": "missed, with an error in a change of 2.7% among films, against a bar of 2% and 22% for predicting no change", "least_change_taken_as_resolved": "4%"}, "mean coordination number": {"bar": "missed, with an error in a change of 13% (15% among films), against a bar of 10% and 69% for predicting no change", "least_change_taken_as_resolved": "17%"}}}, "atoms_in_the_cell": {"Al": 30, "N": 24, "O": 33, "Si": 12}, "density_g_per_cm3": 3.031, "youngs_modulus_gpa": 193.702, "mean_coordination": 4.31, "mean_bond_length_angstrom": 1.808, "formation_energy_ev_per_atom": -2.31, "bulk_modulus_gpa": 132.433, "shear_modulus_gpa": 77.097, "failures": [], "structure_from_the_learned_potential": {"cubic_cell_side_angstrom": 10.344, "positions_angstrom": {"Al": [[5.955, 2.376, 4.164], [5.932, 6.03, 0.705], [1.338, 0.983, 4.432], [8.336, 2.071, 8.554], [6.342, 7.915, 5.748], [0.503, 6.281, 9.57], [7.974, 7.409, 10.085], [1.537, 8.619, 7.647], [5.953, 9.379, 3.532], [2.374, 1.372, 1.153], [8.091, 7.293, 2.823], [3.003, 4.605, 8.108], [9.791, 5.483, 4.86], [5.349, 8.621, 0.545], [3.839, 9.579, 6.338], [3.55, 7.429, 2.674], [5.44, 6.958, 8.122], [0.971, 8.283, 5.051], [9.354, 10.338, 6.307], [6.905, 3.15, 1.822], [0.065, 9.644, 2.281], [7.182, 9.634, 8.457], [4.03, 9.921, 8.766], [0.031, 1.205, 0.082], [3.695, 4.443, 3.45], [5.65, 4.215, 8.867], [1.492, 4.244, 0.807], [5.589, 1.589, 10.083], [0.464, 3.422, 8.355], [8.947, 7.527, 7.174]], "N": [[10.255, 8.674, 6.573], [7.24, 8.244, 7.281], [0.201, 5.575, 1.327], [8.809, 5.947, 6.275], [3.956, 2.01, 0.466], [2.597, 8.089, 5.94], [2.435, 10.253, 7.818], [5.276, 3.519, 2.875], [7.704, 6.326, 1.274], [9.035, 3.71, 8.138], [9.121, 6.549, 8.863], [5.73, 4.191, 0.428], [1.851, 2.947, 7.13], [3.037, 4.444, 1.743], [0.339, 1.599, 8.709], [1.206, 10.205, 0.82], [8.951, 0.391, 2.152], [1.381, 7.877, 9.338], [6.143, 7.388, 9.786], [1.471, 4.699, 9.308], [6.444, 2.386, 8.638], [2.639, 5.351, 6.457], [9.618, 8.031, 2.181], [2.003, 7.696, 1.789]], "O": [[0.889, 9.637, 3.892], [4.779, 0.653, 7.344], [1.019, 2.511, 0.909], [3.615, 9.167, 0.095], [4.351, 3.357, 7.861], [4.935, 7.147, 1.682], [4.084, 9.132, 3.06], [4.439, 8.503, 7.821], [8.753, 5.591, 3.386], [8.082, 9.265, 10.082], [6.775, 5.32, 8.049], [3.62, 6.236, 4.043], [6.984, 7.937, 4.024], [0.647, 6.776, 4.061], [8.615, 1.267, 10.167], [8.222, 0.502, 7.611], [4.356, 5.615, 8.773], [8.469, 0.327, 4.832], [0.585, 0.892, 6.101], [3.063, 0.403, 5.094], [0.02, 1.884, 3.727], [6.539, 9.398, 1.759], [5.893, 2.545, 5.845], [2.619, 1.149, 2.89], [5.312, 0.801, 3.588], [5.084, 6.679, 6.186], [5.313, 9.253, 5.265], [0.529, 4.197, 5.06], [5.71, 10.168, 9.581], [7.604, 2.395, 3.477], [8.497, 3.699, 1.379], [6.648, 1.482, 1.138], [2.967, 3.383, 4.61]], "Si": [[1.994, 8.696, 0.343], [3.462, 6.606, 5.74], [8.869, 1.309, 3.585], [8.409, 5.21, 7.783], [8.903, 5.175, 1.74], [4.365, 3.504, 1.271], [0.568, 6.974, 2.336], [3.76, 0.299, 3.641], [5.36, 2.169, 7.299], [1.957, 3.95, 5.751], [1.456, 1.29, 7.499], [7.792, 0.195, 0.95]]}}, "structure_relaxed_by_dft": {"cubic_cell_side_angstrom": 10.328, "positions_angstrom": {"Al": [[5.958, 2.389, 4.159], [5.918, 6.021, 0.701], [1.346, 0.993, 4.423], [8.342, 2.063, 8.535], [6.339, 7.888, 5.736], [0.502, 6.262, 9.569], [7.955, 7.396, 10.054], [1.539, 8.599, 7.631], [5.952, 9.364, 3.529], [2.373, 1.363, 1.152], [8.076, 7.282, 2.806], [2.993, 4.581, 8.101], [9.759, 5.475, 4.847], [5.34, 8.611, 0.547], [3.838, 9.568, 6.332], [3.548, 7.414, 2.676], [5.427, 6.944, 8.11], [0.965, 8.271, 5.033], [9.343, 0.002, 6.297], [6.891, 3.149, 1.813], [0.068, 9.634, 2.28], [7.162, 9.626, 8.439], [4.025, 9.906, 8.757], [0.025, 1.203, 0.089], [3.68, 4.425, 3.454], [5.638, 4.21, 8.849], [1.487, 4.228, 0.802], [5.581, 1.59, 10.065], [0.468, 3.412, 8.348], [8.93, 7.523, 7.163]], "N": [[10.242, 8.663, 6.561], [7.221, 8.231, 7.272], [0.202, 5.571, 1.301], [8.767, 5.952, 6.252], [3.947, 2.013, 0.462], [2.591, 8.082, 5.922], [2.437, 10.234, 7.807], [5.261, 3.518, 2.873], [7.695, 6.314, 1.257], [9.026, 3.705, 8.11], [9.108, 6.537, 8.839], [5.723, 4.179, 0.426], [1.855, 2.94, 7.129], [3.025, 4.44, 1.745], [0.323, 1.585, 8.693], [1.201, 10.184, 0.819], [8.941, 0.402, 2.147], [1.392, 7.851, 9.321], [6.128, 7.379, 9.769], [1.47, 4.683, 9.298], [6.444, 2.389, 8.623], [2.625, 5.344, 6.453], [9.607, 8.022, 2.188], [2.004, 7.675, 1.784]], "O": [[0.894, 9.632, 3.885], [4.786, 0.645, 7.33], [1.014, 2.501, 0.914], [3.614, 9.166, 0.106], [4.339, 3.335, 7.862], [4.929, 7.134, 1.684], [4.083, 9.121, 3.053], [4.42, 8.486, 7.813], [8.743, 5.568, 3.368], [8.068, 9.245, 10.067], [6.763, 5.311, 8.036], [3.611, 6.219, 4.041], [6.981, 7.925, 4.018], [0.645, 6.752, 4.058], [8.594, 1.262, 10.148], [8.212, 0.499, 7.597], [4.347, 5.597, 8.755], [8.457, 0.342, 4.823], [0.587, 0.897, 6.086], [3.063, 0.411, 5.097], [0.032, 1.897, 3.714], [6.532, 9.382, 1.759], [5.89, 2.564, 5.838], [2.625, 1.152, 2.888], [5.32, 0.806, 3.597], [5.073, 6.661, 6.182], [5.296, 9.222, 5.256], [0.499, 4.184, 5.078], [5.705, 10.154, 9.566], [7.602, 2.411, 3.469], [8.483, 3.686, 1.352], [6.631, 1.478, 1.142], [2.929, 3.364, 4.598]], "Si": [[1.992, 8.677, 0.345], [3.448, 6.596, 5.735], [8.863, 1.324, 3.574], [8.397, 5.203, 7.759], [8.891, 5.162, 1.721], [4.353, 3.506, 1.271], [0.567, 6.959, 2.33], [3.765, 0.303, 3.645], [5.364, 2.165, 7.29], [1.936, 3.946, 5.752], [1.452, 1.284, 7.489], [7.776, 0.197, 0.949]]}}, "run_times": ["melt and quench on the learned potential PET-MAD-S 1.6 (with VASP's single points, to correct its pressure), 6 runs (99 to 101 atoms): 7,157 to 7,454 s each on 4 vCPUs (AMD EPYC).", "r²SCAN+rVV10 relaxation in VASP, 6 runs (99 to 101 atoms): 201 to 348 s each on 16 vCPUs (AMD EPYC).", "r²SCAN response to a field in VASP, 4 runs (99 to 101 atoms): 656 to 964 s each on 16 vCPUs (AMD EPYC).", "r²SCAN+rVV10 force constants in VASP, 4 runs (99 to 101 atoms): 469 to 556 s each on 16 vCPUs (AMD EPYC, Intel Xeon).", "r²SCAN+rVV10 elastic constants in VASP, 6 runs (99 to 101 atoms): 706 to 1,037 s each on 16 vCPUs (AMD EPYC, Intel Xeon).", "HSE06 levels in VASP, 4 runs (99 to 101 atoms): 110 to 158 s each on 16 vCPUs (AMD EPYC).", "r²SCAN optical spectrum in VASP, 4 runs (99 to 101 atoms): 228 to 405 s each on 16 vCPUs (AMD EPYC, Intel Xeon)."]}